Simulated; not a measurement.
{"formula": "BaNb7O9", "space_group": "P4/mmm", "property": "surface energy and work function", "of": {"face": "(1 0 1)", "termination": "half a plane of O, with Nb2O2 at 0.66 Å beneath it as cut"}, "method": {"name": "r²SCAN on a slab", "program": "dft", "known_error": "In our r²SCAN tests, work functions were 0.2 eV too low on average and up to 0.7 (37 faces of 16 crystals), and five elements' mean surface energies within 21% of measurement; compounds' are untested."}, "notes": ["The surface stress is rough: in our test on one face of a metal, it went from 0.8 to 1.9 N/m with the mesh and the thickness.", "The cut leaves half of one plane on each side, and a face that ends in a whole plane can have very different values.", "The slab is bare and stoichiometric. A learned potential (PET-OMat) chose its cut and starting positions, from which r²SCAN relaxed it. A reconstruction may have been missed, and no other thickness was tried."], "values": {"surface_energy_J_per_m2": 1.78, "work_function_eV": 3.18, "tensile_surface_stress_averaged_over_directions_N_per_m": 1.3, "outer_atoms_move_out_from_slab_middle_A": {"O": {"least": -0.27, "greatest": -0.03}}}, "structure": {"cell": {"a": 4.2, "c": 12.451}, "sites": [["Ba", "1a", 0, 0, 0], ["Nb", "1d", 0.5, 0.5, 0.5], ["Nb", "2h", 0.5, 0.5, 0.1684], ["Nb", "4i", 0, 0.5, 0.3284], ["O", "1c", 0.5, 0.5, 0], ["O", "2e", 0, 0.5, 0.5], ["O", "2g", 0, 0, 0.3344], ["O", "4i", 0, 0.5, 0.1609]], "relaxed_in": "r²SCAN", "starting_structure": "a measured one from the Crystallography Open Database", "slab": {"atoms": 102, "thickness_A": 11.9, "surface_cell": {"a": 8.4, "b": 13.14, "gamma": 90.0}}}, "ground_state": {"method": "r²SCAN", "program": "dft", "energy_above_hull_meV_per_atom": 0, "magnetic_order": "none"}, "notes_on_the_results": {"notes": ["The cut breaks 14.5 Nb–Nb (2.89 to 3.00 Å), 12.7 Nb–O (2.10 to 2.14 Å) and 7.2 Ba–O (2.90 to 2.97 Å) bonds per nm², for the two new faces together.", "Another cut of this face gives 1.86 J/m², as the mean of its two sides."]}, "run_times": {"this_property": ["The learned potential PET-OMat, first guess at the structure, which DFT may not use (17 atoms): 11 s on 4 vCPUs (AMD EPYC).", "The learned potential PET-OMat, screening and relaxations of candidate slabs, 3 runs (at most 112 atoms): from 36 s (1 face) to 4.4 min (12 faces) on 16 vCPUs (AMD EPYC), summing to 7.2 min.", "r²SCAN relaxation in a fixed cell, 4 runs (cell with vacuum): from 24 s (17 atoms, 81 k-points, 6 steps) to 14 min (102 atoms, 15 k-points, 8 steps) on 16 vCPUs (AMD EPYC), summing to 28 min.", "r²SCAN single point (17 atoms, 169 k-points, cell with vacuum): 66 s on 4 vCPUs (AMD EPYC).", "r²SCAN single point, 7 runs: from 9 s (17 atoms, 1,014 k-points) to 3.1 min (102 atoms, 35 k-points, cell with vacuum) on 16 vCPUs, summing to 7.5 min.", "Together these used 11 vCPU-hours.", "These runs were for 4 cuts of its faces together."]}}